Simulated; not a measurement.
{"formula": "BaZrSi2O7", "space_group": "P2_1/c", "property": "relaxed structure and formation energy", "method": {"name": "r²SCAN", "program": "dft", "known_error": "On oxides and halides in our tests, it missed measured formation enthalpies by 0.07 eV per atom and volumes by 1% on average. Its competing phases and elements may have used any of our builds. Put on one zero, their energies agreed within 0.13 meV per atom in nine of ten, but about one magnetic run in fifty ended in another state."}, "notes": ["A learned potential took the relaxation's first steps, and DFT finished it. No distortion of lower symmetry was looked for, except any that an order of spins or orbitals brings, so the crystal may be unstable against one.", "The hull is built from a list of measured and predicted phases of these elements, in the same method. Most of those were relaxed by a learned potential and then loosely by DFT, which in a few left the potential's cell as it was.", "In our tests the cohesive energies of 22 transition metals missed by 0.4 eV per atom on average, and a compound carries its elements' errors in proportion.", "A label such as Si1 counts that element's sites, in the structure's order.", "The formation energy is relative to bcc Ba, ω-Zr (lower in r²SCAN than its usual form), diamond Si and O₂ molecules.", "Our list of phases has no other structure of this formula, so none was compared.", "The gap in r²SCAN is typically 20 to 30% too narrow, by our tests."], "values": {"formation_energy_eV_per_atom": -3.344, "energy_above_hull_meV_per_atom": 0, "cohesive_energy_eV_per_atom": 6.7, "band_gap_eV": 5.47, "gap_is_direct": true, "least_direct_gap_eV": 5.47, "density_g_per_cm3": 4.26, "volume_Å3_per_atom": 14.07, "magnetic_order": "none", "dimensions_of_bonding": 3, "is_polar": false, "nearest_neighbours_Å": {"Si–O": 1.61, "Zr–O": 2.03, "Ba–O": 2.66}, "neighbours": {"Ba": "8 O at 2.66 to 3.16 Å [2 more O at 3.51 to 3.57 Å]", "Zr": "6 O at 2.03 to 2.20 Å [ZrO₆ octahedron, angles 85 to 94°]", "Si1 and Si2": "4 O at 1.61 to 1.66 Å [SiO₄ tetrahedron, angles 105 to 114°]", "O1, O3, O4 and O7": "1 Si at 1.61 to 1.62 Å, 1 Zr at 2.07 to 2.13 Å (Si–O–Zr 129 to 155°) and 1 Ba at 2.66 to 2.84 Å", "O2": "1 Si at 1.64 Å, 1 Zr at 2.20 Å (Si–O–Zr 125°) and 2 Ba at 2.75 and 2.97 Å", "O5": "1 Si at 1.62 Å, 1 Zr at 2.03 Å (Si–O–Zr 172°) and 1 Ba at 3.16 Å", "O6": "2 Si at 1.65 and 1.66 Å (133° apart) and 1 Ba at 2.74 Å"}, "shortest_distances_of_other_pairs_Å": {"Si–Si": 3.04, "Ba–Si": 3.37, "Zr–Si": 3.38, "Ba–Zr": 3.86}, "lowest_mixture_of_other_formulas": [{"formula": "BaZrSi3O9", "space_group": "P-6c2", "share_of_atoms": 0.636, "formation_energy_eV_per_atom": -3.291, "structure_is_from": "the Materials Project"}, {"formula": "BaSiO3", "space_group": "C2/c", "share_of_atoms": 0.227, "formation_energy_eV_per_atom": -3.243, "structure_is_from": "the Materials Project"}, {"formula": "ZrO2", "space_group": "P2_1/c", "share_of_atoms": 0.136, "formation_energy_eV_per_atom": -3.742, "structure_is_from": "the Materials Project"}], "energy_above_that_mixture_meV_per_atom": -2}, "structure": {"cell": {"a": 7.942, "b": 8.282, "c": 10.142, "beta": 111.84}, "sites": [["Ba", "4e", 0.2199, 0.0251, 0.1995], ["Zr", "4e", 0.2432, 0.0131, 0.7539], ["Si", "4e", 0.1752, 0.7114, 0.9589], ["Si", "4e", 0.4452, 0.2448, 0.5454], ["O", "4e", 0.0191, 0.6014, 0.8463], ["O", "4e", 0.1443, 0.5996, 0.4082], ["O", "4e", 0.1879, 0.6946, 0.1209], ["O", "4e", 0.3134, 0.2216, 0.8833], ["O", "4e", 0.3441, 0.1358, 0.6258], ["O", "4e", 0.3673, 0.6504, 0.9451], ["O", "4e", 0.4934, 0.5877, 0.3671]], "relaxed_in": "r²SCAN", "before_relaxation": {"source": "a guess, made by putting other elements into another crystal's structure, and relaxing or resizing it with learned potentials", "space_group": "P2_1/c", "cell": {"a": 7.946, "b": 8.269, "c": 10.194, "beta": 111.95}, "sites": [["Ba", "4e", 0.2183, 0.0284, 0.1985], ["Zr", "4e", 0.2426, 0.0122, 0.7523], ["Si", "4e", 0.1772, 0.7108, 0.9573], ["Si", "4e", 0.4433, 0.2468, 0.5452], ["O", "4e", 0.0207, 0.5997, 0.8454], ["O", "4e", 0.1444, 0.6002, 0.406], ["O", "4e", 0.1906, 0.6939, 0.1186], ["O", "4e", 0.3144, 0.2202, 0.8829], ["O", "4e", 0.3368, 0.1411, 0.6234], ["O", "4e", 0.369, 0.6504, 0.9421], ["O", "4e", 0.4936, 0.5859, 0.3673]]}}, "notes_on_the_results": {"notes": ["Through its 8 O, Ba shares edges with 1 Ba, 2 Zr and 3 Si, and corners with 3 Zr and 3 Si. Through its 6 O, Zr shares edges with 2 Ba, and corners with 3 Ba and 6 Si. Through its 4 O, Si1 shares edges with 2 Ba, and corners with 1 Ba, 3 Zr and 1 Si (Si–O–Si 133°). Through its 4 O, Si2 shares an edge with 1 Ba, and corners with 2 Ba, 3 Zr and 1 Si (Si–O–Si 133°).", "The relaxed crystal is itself among the listed phases, one built by analogy with a form of SrZrSi₂O₇.", "No moments survive from a start with parallel spins.", "The band gap is direct, at a point near k = (0.17, 0, −0.04). The valence bands are as high at Γ, to within 0.01 eV. The conduction bands are as low at a point near k = (0.31, 0, −0.08), to within 0.01 eV. Here k is in the reciprocal axes of the conventional cell."]}, "run_times": {"relaxation_and_ground_state": ["The learned potential PET-MAD, first guess at the structure, which DFT may not use (44 atoms): 22 s on 4 vCPUs (AMD EPYC).", "r²SCAN single point, 2 runs (44 atoms): 10 s (16 k-points, spin-polarised) and 12 s (72 k-points) on 16 vCPUs (AMD EPYC).", "r²SCAN relaxation (44 atoms, 16 k-points, 5 steps): 16 s on 16 vCPUs (AMD EPYC).", "r²SCAN single point with band energies, 3 runs (44 atoms, 16 k-points): from 10 s (bands at 14 k-points) to 38 s (bands at 82 k-points) on 16 vCPUs (AMD EPYC), summing to 67 s.", "Together these used 29 vCPU-minutes."]}}